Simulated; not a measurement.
{"property": "core-level binding energies and their shifts (XPS)", "surface": "bare Rh(111)", "species": "MgCp2 (bis(cyclopentadienyl)magnesium), after a reaction on the surface. It is split into C5H5Mg (bonded to the surface's Rh) and C5H5 (bonded to the surface's Rh). Within the adsorbate 5 Mg–C bonds opened.", "structure_from": "r²SCAN+rVV10 in our DFT code relaxed it, after a search with a learned potential. That search was for the whole adsorbate and met this product on the way, so other products may lie lower, and the barrier to it wasn't calculated. In that functional it lies at -3.86 eV from the clean slab and the free adsorbate.", "series": ["Core levels of the products of the adsorption of the compounds MCp2 on bare Rh(111), changing the central atom M", "Core levels of the products of the adsorption of MgCp2 on the close-packed faces of bare metals, changing the metal"], "slab": "The slab was cut from the bulk crystal, with 4 atomic layers. The lowest 2 are held at the bulk's places. Here its cell has 64 Rh, Mg, 10 C and 10 H in all, on 0.99 nm², which makes 1.01 of the added species per nm².", "definition": "A binding energy is the energy that takes one electron out of that atom's core shell, with the other electrons relaxed and the nuclei held, as in the main line of an X-ray photoelectron spectrum (XPS). It counts from the Fermi level. For a shift from a gas, the clean face's work function is added. A shift is this line less the other, so that a positive one is a higher binding energy. Its initial-state part is the change in the depth of the shell's Kohn–Sham level without a hole, and its final-state part is the rest, which is negative where the hole is better screened. Satellites, multiplets and vibrations are left out.", "method": "Plane-wave PAW DFT in VASP 6.6.1, in r²SCAN, RPBE and PBEsol, all on that one structure, with a cutoff of 450 eV, real-space projectors, Gaussian smearing of 0.15 eV, a Γ-centred 3×3 mesh, and the Coulomb kernel cut off across the vacuum. The PAW files are Rh, Mg_GW, C and H. Each energy is the difference of two self-consistent total energies, with and without the hole (ΔSCF). The hole is spherical and has no spin, and the rest of the core is frozen. The runs have no spin. The electron goes to the Fermi level. Our own classical correction, for a charge and its mirror image with the calculated dipole, takes out the repulsion of the hole's periodic images. Charges are Bader's, from critic2, and count the hole's own. They're only a rough guide to a shift, since a hole makes its atom's basin swell, and the border between two atoms of one element moves easily. So a species' gain of Bader electrons overstates what the hole draws from the slab, most of all where its atom is bonded to the surface. A bond here is a distance within about 0.4 Å of the sum of two covalent radii.", "scale": "The calculation gives only differences, so each functional is made to match one measured line of each element, which no shift depends on: Mg 2p3/2 at 49.5 eV from the Fermi level in magnesium (as given by the X-Ray Data Booklet); C 1s at 290.84 eV in CH4 gas (as given by Wang and Chong, 2025); Rh 3d5/2 at 307.2 eV from the Fermi level in rhodium (as given by the X-Ray Data Booklet).", "known_errors": "Our lab check was on faces of metals, clean and with atoms or small molecules. r²SCAN missed 19 measured shifts of the substrate's own top atoms by 0.07 eV on average, or 20% of their mean size (RPBE by 0.06 eV and PBEsol by 0.06 eV), and by 0.1 at most, and had the right sign in 15 of the 15 of 0.2 eV or more. It missed 34 binding energies by 0.20 eV on average, or 0.05% (RPBE by 0.26 eV and PBEsol by 0.27 eV), and by 0.7 at most. In a change of those from one species or surface to another it missed by 0.29 eV, or 23% of the changes' mean size. That met our own marks. It had no case like this one, with such a species on this sort of substrate, so these values' errors may be larger. The scale of Mg is set in a metallic crystal, and carries over to other materials less well. On such scales r²SCAN's binding energies of gases were off from measurements by -0.1 to +0.1 eV for Sn, -1.2 to -0.3 eV for Ti, -1.1 to -0.3 eV for Cr, +0.3 to +0.4 eV for Fe and +0.2 to +0.9 eV for Co (at most 0.3%), and no other element was tested. A distance between such a line and another element's has that error too, and shifts between like compounds should be surer. On the molecules by which we chose the PAW files, r²SCAN's shifts differed on average from those of all-electron PySCF, whose whole core relaxes, by 0.29 eV for Mg (12%; 4 molecules; 0.07 eV in the final-state part alone) and 0.05 eV for C (1%; 10 molecules; 0.03 eV in the final-state part alone). No all-electron calculation has tested the frozen core of Rh. In tests on Al, Cu or Ru, a line moved by 0.02 eV on average and 0.07 at most with the holes twice as far apart, at the same coverage (6 holes, in PBEsol); by 0.01 eV on average and 0.02 at most with a finer k-mesh (6 holes, in PBEsol); by 0.04 eV on average and 0.14 at most with a cutoff of 600 eV and exact projectors (6 holes, in r²SCAN). At the top of a tall species the holes' distance moved one by 0.11 eV. No thicker slab of a metal was tested. No shift of a surface species from a free molecule was checked against measurements, and such a one also has the error of the face's vacuum level. The lines are for this coverage, and include the field of the species in the other cells. In three PBEsol tests outside metals, a quarter of the coverage moved a line by 0.14 to 0.37 eV, or 14 to 27% of the species' change to the vacuum level. A line also depends on its structure: bonds 0.02 Å shorter moved one molecule's Hf 4f by 0.22 eV.", "substrate": {"about": "Its own lines are of a hole in a supercell of 64 atoms of the bulk crystal, at the slab's calculated lattice. The scales' crystals have lattices of their own, so even a pure metal's line can differ a little from the one that sets its scale.", "binding_energy_eV": {"Rh 3d5/2": {"r²SCAN": 307.22, "RPBE": 307.22, "PBEsol": 307.22}}, "clean_face's_work_function_eV": {"r²SCAN": 5.14, "RPBE": 4.97, "PBEsol": 5.29}, "work_function_with_the_species_in_r²SCAN_eV": 4.57}, "lines": [{"line": "Mg 2p3/2", "atom": "Mg1", "which_is": "Mg in C5H5Mg, bonded to 5 C, and to 3 Rh of the surface", "atoms_like_it_with_itself": 1, "bond_lengths_ang": {"C": [2.33, 2.33, 2.34, 2.34, 2.34], "surface Rh": [2.67, 2.68, 2.83]}, "height_over_the_clean_face's_outermost_heavy_atom_ang": 2.2, "binding_energy_eV": {"r²SCAN": 49.49, "RPBE": 49.5, "PBEsol": 49.38}, "shifts": [{"from": "free MgCp2's Mg bonded to 10 C", "eV": {"r²SCAN": -2.03, "RPBE": -2.05, "PBEsol": -1.83}, "initial-state_part_in_r²SCAN_eV": 0.54, "final-state_part_in_r²SCAN_eV": -2.57}], "in_r²SCAN": {"bader_charge_without_and_with_the_hole_e": [1.55, 1.46], "species'_gain_of_bader_electrons_with_the_hole": 1.04, "correction_for_the_hole's_images_already_included_eV": -0.03}}, {"line": "C 1s", "atom": "C2", "which_is": "C in C5H5, bonded to H and 2 C, and to Rh of the surface", "atoms_like_it_with_itself": 5, "bond_lengths_ang": {"H": [1.08], "C": [1.43, 1.47], "surface Rh": [2.17]}, "height_over_the_clean_face's_outermost_heavy_atom_ang": 2.2, "binding_energy_eV": {"r²SCAN": 284.08, "RPBE": 284.11, "PBEsol": 284.18}, "shifts": [{"from": "free MgCp2's C bonded to H, 2 C and Mg", "eV": {"r²SCAN": -0.75, "RPBE": -0.82, "PBEsol": -0.61}, "initial-state_part_in_r²SCAN_eV": 1.99, "final-state_part_in_r²SCAN_eV": -2.74}], "in_r²SCAN": {"bader_charge_without_and_with_the_hole_e": [-0.11, -1.17], "species'_gain_of_bader_electrons_with_the_hole": 0.84, "range_of_the_like_atoms'_initial-state_shifts_from_this_one_eV": [-0.29, 0.06], "correction_for_the_hole's_images_already_included_eV": -0.01}}, {"line": "C 1s", "atom": "C3", "which_is": "C in C5H5Mg, bonded to H, 2 C and Mg", "atoms_like_it_with_itself": 5, "bond_lengths_ang": {"H": [1.08], "C": [1.42, 1.42], "Mg": [2.34]}, "height_over_the_clean_face's_outermost_heavy_atom_ang": 4.2, "doubt": "The hole draws much of an electron from the slab, although it lies over 4 Å above the surface. That state may be weak in a spectrum, whose main line would then lie higher.", "binding_energy_eV": {"r²SCAN": 284.16, "RPBE": 284.16, "PBEsol": 284.17}, "shifts": [{"from": "free MgCp2's C bonded to H, 2 C and Mg", "eV": {"r²SCAN": -0.68, "RPBE": -0.76, "PBEsol": -0.62}, "initial-state_part_in_r²SCAN_eV": 0.87, "final-state_part_in_r²SCAN_eV": -1.55}], "in_r²SCAN": {"bader_charge_without_and_with_the_hole_e": [-0.2, -1.29], "species'_gain_of_bader_electrons_with_the_hole": 0.55, "correction_for_the_hole's_images_already_included_eV": -0.21}}, {"line": "Rh 3d5/2", "atom": "Rh4", "which_is": "surface Rh bonded to 9 Rh, and to 2 C of the species", "atoms_like_it_with_itself": 2, "bond_lengths_ang": {"Rh": "2.68 to 2.78", "species C": [2.16, 2.22]}, "height_over_the_clean_face's_outermost_heavy_atom_ang": 0.2, "binding_energy_eV": {"r²SCAN": 307.15, "RPBE": 307.13, "PBEsol": 307.11}, "shifts": [{"from": "the substrate's own line", "eV": {"r²SCAN": -0.07, "RPBE": -0.09, "PBEsol": -0.11}, "initial-state_part_in_r²SCAN_eV": -0.32, "final-state_part_in_r²SCAN_eV": 0.25}], "in_r²SCAN": {"bader_charge_without_and_with_the_hole_e": [0.06, -0.06], "correction_for_the_hole's_images_already_included_eV": 0.0}}, {"line": "Rh 3d5/2", "atom": "Rh5", "which_is": "surface Rh bonded to 9 Rh, and to Mg of the species", "atoms_like_it_with_itself": 3, "bond_lengths_ang": {"Rh": "2.64 to 2.74", "species Mg": [2.67]}, "height_over_the_clean_face's_outermost_heavy_atom_ang": 0.0, "binding_energy_eV": {"r²SCAN": 306.8, "RPBE": 306.79, "PBEsol": 306.79}, "shifts": [{"from": "the substrate's own line", "eV": {"r²SCAN": -0.42, "RPBE": -0.43, "PBEsol": -0.43}, "initial-state_part_in_r²SCAN_eV": -0.51, "final-state_part_in_r²SCAN_eV": 0.09}], "in_r²SCAN": {"bader_charge_without_and_with_the_hole_e": [-0.32, -0.39], "correction_for_the_hole's_images_already_included_eV": 0.0}}, {"line": "Rh 3d5/2", "atom": "Rh6", "which_is": "surface Rh bonded to 9 Rh, and to C of the species", "atoms_like_it_with_itself": 1, "bond_lengths_ang": {"Rh": "2.64 to 2.72", "species C": [2.1]}, "height_over_the_clean_face's_outermost_heavy_atom_ang": 0.1, "binding_energy_eV": {"r²SCAN": 307.02, "RPBE": 307.01, "PBEsol": 307.0}, "shifts": [{"from": "the substrate's own line", "eV": {"r²SCAN": -0.2, "RPBE": -0.21, "PBEsol": -0.22}, "initial-state_part_in_r²SCAN_eV": -0.41, "final-state_part_in_r²SCAN_eV": 0.21}], "in_r²SCAN": {"bader_charge_without_and_with_the_hole_e": [0.07, -0.06], "correction_for_the_hole's_images_already_included_eV": 0.0}}], "agreement_of_the_functionals": {"shifts_whose_sign_they_agree_on": 5, "shifts_whose_sign_they_disagree_on": 0, "other_shifts_within_0.1_eV_of_zero_in_one_or_more": 1, "their_mean_span": "0.11 eV, or 16% of the shifts' mean size"}, "clean_face's_top_atoms'_binding_energies_in_r²SCAN_eV": ["Rh bonded to 9 Rh, 0.0 Å deep: 306.79", "Rh bonded to 12 Rh, 2.2 Å deep: 307.41"], "structure": {"about": "In Å, with z along the outward normal. The atoms with lines are numbered, and the rest of the species and the slab's nearest atoms follow.", "cell_ang": [[10.714, 0.0, 0.0], [-5.357, 9.279, 0.0], [0.0, 0.0, 21.0]], "atoms": ["Mg1 0.00 0.00 0.00", "C2 -3.40 3.65 -0.02", "C3 0.45 -1.10 2.02", "Rh4 -1.31 4.09 -2.05", "Rh5 1.37 -0.55 -2.23", "Rh6 -2.67 6.44 -2.15", "C -0.94 -0.78 2.00", "C -1.06 0.63 1.99", "C 0.25 1.18 1.99", "C 1.18 0.11 2.01", "H 0.87 -2.10 2.06", "H -1.75 -1.49 2.00", "H -1.99 1.18 1.99", "H 0.50 2.23 2.01", "H 2.25 0.21 2.03", "C -1.92 3.68 -0.02", "C -1.51 5.05 -0.07", "C -2.70 5.91 -0.12", "C -3.86 5.00 -0.06", "H -3.96 2.81 0.38", "H -1.33 2.87 0.38", "H -0.55 5.40 0.28", "H -2.72 6.86 0.40", "H -4.83 5.32 0.30", "Rh -4.03 4.09 -2.05", "Rh 0.01 0.23 -4.36", "Rh 2.70 0.22 -4.39", "Rh 4.03 -0.54 -2.23", "Rh 1.36 -2.11 -4.38", "Rh 2.69 1.77 -2.22", "Rh -1.37 -0.56 -2.23", "Rh 0.03 1.77 -2.21", "Rh 1.36 4.08 -2.23", "Rh -1.34 7.17 -4.37", "Rh -0.03 -2.85 -2.23", "Rh 0.04 6.42 -2.24", "Rh -2.66 4.86 -4.36", "Rh -2.67 1.74 -2.23", "Rh -1.33 2.56 -4.36", "Rh 0.00 4.85 -4.36", "Rh 5.35 1.76 -2.23", "Rh 4.01 4.08 -2.23"]}, "run_times": ["the ground state of a slab in VASP, in PBEsol and then RPBE and then r²SCAN (85 atoms): 2,250 s on 16 vCPUs (Intel Xeon).", "a core hole of a slab in VASP, in PBEsol and then RPBE and then r²SCAN, 6 runs (85 atoms): 1,834 to 3,325 s each on 16 vCPUs (AMD EPYC, Intel Xeon)."]}